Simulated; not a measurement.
{"material": "amorphous SiO₂/largely crystalline HfO₂ with an oxide layer of 75% Ge and 25% Ca", "family": "dipole layers between amorphous silica and largely crystalline hafnia", "design": {"dopant": "Ge", "codopant": "Ca", "share": 25}, "added_cations_1e14_per_cm2": {"Ca": 1.81, "Ge": 5.44}, "method": "Learned potentials made this structure. NEP89 quenched the two films, and PET-MAD relaxed them, and then, with every mass set to 25 u, melted the middle of the stack at 5000 K, held it at 3200 K for 4.5 ps, cooled it to 1400 K in 9 ps and then to 100 K, and relaxed it. r²SCAN at 500 eV (PAW, Γ point, dipole correction) then relaxed it for up to 12 steps, towards 0.12 eV/Å. Atoms tagged 0 stayed where the potentials put them, and those tagged 2 moved as one body. The undoped stacks' and crystalline oxides' values were calculated beforehand in the DFT code, with the same PAW files. A threshold shift is the vacuum step of a blank, which is the same stack with a layer of HfO₂, less this stack's.", "check_against_measurements": "This method missed its check: for six elements, differences between mean shifts were 0.32 V off, where 0.25 was allowed and predicting no change gives 0.44. That supports a large change's direction, and not its size. The other quantities are unchecked. No measured shift was compared for Ca. No measured shift was compared for Ge.", "limits": "There is no silicon channel, gate metal or fixed charge, and the layer was put at the interface by hand. The potentials have no explicit long-range electrostatics. PET-MAD's energies favour large dipoles more than r²SCAN's do, so it probably exaggerates differences between layers. The slab's free faces can set its gap. The melt's height is fixed by an assumed volume for each oxide, which the added thickness mostly repeats.", "note": "This is one small glass. Its step scatters from glass to glass by 0.6 to 1.2 V, depending on the layer, so only the mean of many is a prediction. A state's shares are as the DFT code divides it among the atoms, and another division would give other shares.", "zero_of_the_shifts": "The blank only adds HfO₂ to HfO₂, which should shift nothing, yet its vacuum step lies 0.26 ± 0.05 V from that of the stack with no layer, for an unknown cause. So the zero of these shifts is unsure by about that much, and those from the blank were mostly more negative than the measured ones. This layer's mean shift is negative from the blank and positive from the stack with no layer, so the calculation doesn't show which way it moves a threshold.", "threshold_shift_of_all_cells_V": {"mean": -0.26, "standard_error": 0.087, "cells": 128, "mean_from_the_stack_with_no_layer": 0.005}, "r2SCAN": {"vacuum_step_hafnia_less_silica_eV": -2.346, "slab_gap_eV": 3.684, "highest_filled_state_shares": {"Si": 0.04, "O": 0.95, "Hf": 0.0, "Ge": 0.0, "Ca": 0.0}, "lowest_empty_state_shares": {"Si": 0.0, "O": 0.42, "Hf": 0.58, "Ge": 0.0, "Ca": 0.0}, "threshold_shift_V": 0.806, "largest_force_left_eV_per_angstrom": 0.111, "dopants": {"Ca": {"effective_coordination_number": 5.0, "oxygen_bond_angstrom": 2.372, "share_of_its_oxygens_on_Si": 0.36, "share_of_its_oxygens_on_Hf": 0.64}, "Ge": {"effective_coordination_number": 3.94, "oxygen_bond_angstrom": 1.757, "share_of_its_oxygens_on_Si": 0.2, "share_of_its_oxygens_on_Hf": 0.55}}, "Si_O_Si_bridges": 46, "oxygens_on_one_Si": 5, "O_O_bonds": 0}, "structure_from_the_learned_potentials": {"cell_angstrom": [10.5, 10.5, 30.0], "elements": "Si O Si O O O O Si Si Si O Si Si O O O O O Si O O O Si Si O O Si O O Si Si O Si O O O O O Si O O Si O O O O O Si Si O O O O Si Si O O O O O O Si Si O O O O Si O Si O O O Hf Hf O Hf Hf O Hf Hf O O O O O O O O O Hf Hf Hf O O O O O O O Hf Hf Hf Hf O O O O Hf O O O Hf O O Hf O O O O O Hf O O O O O Hf O O O O Hf O Hf Hf Hf Hf O O O O O Hf O O O Ge O O Ge O Ca O Ge Ge O O O Ca O Ge O O Ge O", "tags": "1111100100001101100111010101011000010011100001010010110000011100101110112221112112112111112221111212111212121111121222121121221211121111121112211111111111111111111111", "positions_angstrom": [[6.337, 6.807, 10.056], [5.698, 9.663, 18.535], [1.427, 4.057, 10.9], [4.059, 1.5, 13.148], [7.27, 0.304, 10.274], [4.228, 0.771, 6.412], [3.615, 0.023, 8.767], [0.271, 6.653, 10.534], [8.544, 1.323, 6.528], [1.654, 8.799, 7.032], [7.317, 7.693, 6.509], [6.32, 3.353, 6.564], [7.356, 5.669, 12.884], [7.358, 3.17, 10.369], [10.498, 6.438, 8.953], [8.456, 6.764, 13.386], [0.272, 5.171, 11.217], [3.289, 8.769, 6.863], [4.272, 9.977, 7.382], [6.53, 8.378, 10.269], [0.478, 0.484, 12.7], [6.864, 6.054, 11.387], [1.027, 1.058, 6.244], [5.92, 2.947, 9.639], [3.034, 5.487, 8.429], [5.023, 1.948, 10.578], [7.544, 6.204, 7.152], [9.695, 7.63, 11.251], [8.376, 9.32, 8.392], [5.266, 1.321, 12.076], [7.872, 2.829, 11.885], [3.107, 3.1, 7.538], [0.102, 6.146, 7.374], [7.594, 2.522, 5.98], [7.888, 10.376, 6.112], [9.318, 2.124, 11.883], [9.104, 5.886, 6.845], [1.35, 9.315, 8.574], [0.909, 9.749, 13.632], [9.837, 0.292, 10.247], [1.746, 7.258, 10.931], [2.081, 4.222, 8.073], [1.308, 1.248, 7.849], [0.946, 4.78, 7.066], [2.177, 1.953, 5.465], [1.129, 2.765, 11.804], [8.712, 1.345, 8.172], [6.763, 9.606, 11.252], [7.343, 9.203, 7.112], [6.665, 4.953, 6.572], [6.676, 1.969, 12.604], [1.139, 9.95, 5.985], [5.452, 10.202, 11.96], [3.896, 5.351, 9.807], [8.544, 0.18, 9.296], [5.803, 9.532, 7.504], [6.145, 2.661, 8.043], [0.892, 7.412, 6.724], [7.179, 6.339, 8.731], [8.012, 4.2, 12.771], [1.298, 3.627, 9.35], [0.262, 1.266, 11.258], [2.012, 0.276, 8.96], [4.918, 3.121, 5.727], [2.905, 4.783, 10.995], [10.025, 1.533, 5.883], [1.682, 0.84, 10.417], [9.031, 8.09, 12.664], [5.109, 4.326, 9.636], [3.613, 2.255, 6.238], [4.708, 6.725, 9.986], [7.873, 9.174, 12.359], [2.093, 9.66, 22.686], [9.099, 7.989, 23.816], [0.36, 5.552, 22.208], [0.329, 6.298, 20.27], [9.111, 2.655, 21.627], [2.384, 9.554, 16.587], [9.108, 4.562, 22.713], [3.697, 4.968, 18.949], [5.618, 7.97, 20.201], [7.349, 6.744, 23.944], [6.919, 4.518, 16.666], [7.119, 1.086, 21.384], [5.597, 1.596, 23.39], [2.788, 9.158, 18.578], [8.9, 9.731, 18.725], [3.855, 3.56, 17.497], [1.459, 6.2, 13.736], [5.523, 1.672, 19.368], [3.84, 0.261, 23.223], [7.341, 0.26, 23.235], [5.596, 7.997, 23.81], [3.973, 9.058, 20.612], [3.809, 3.776, 20.837], [0.132, 2.098, 17.828], [9.314, 2.824, 15.544], [3.851, 9.183, 24.526], [9.302, 6.939, 18.254], [9.099, 1.592, 23.406], [0.154, 0.408, 19.268], [2.153, 2.453, 17.422], [3.862, 0.281, 19.37], [3.86, 5.555, 22.206], [2.113, 1.424, 19.521], [2.098, 1.596, 23.388], [7.408, 6.398, 20.162], [2.088, 7.09, 22.009], [7.281, 5.84, 18.061], [3.872, 1.221, 21.384], [9.034, 1.56, 19.861], [7.325, 9.015, 20.47], [2.05, 2.569, 21.51], [5.61, 4.569, 22.703], [9.08, 4.34, 18.188], [0.338, 0.258, 23.233], [5.59, 7.089, 22.004], [3.849, 6.742, 23.947], [4.315, 8.84, 16.168], [0.345, 9.178, 24.535], [0.661, 10.056, 17.534], [7.36, 0.455, 19.412], [7.339, 9.182, 24.535], [5.752, 4.544, 18.896], [2.108, 4.566, 22.705], [0.35, 6.738, 23.953], [7.363, 3.619, 21.186], [7.364, 5.553, 22.206], [0.328, 3.624, 21.175], [2.349, 2.569, 15.348], [1.817, 4.0, 18.883], [5.598, 9.662, 22.674], [5.87, 3.022, 17.389], [0.438, 8.962, 20.184], [0.397, 5.391, 18.391], [9.107, 7.945, 20.046], [5.597, 2.643, 21.523], [2.095, 7.992, 23.815], [3.611, 6.044, 15.558], [3.902, 6.424, 20.39], [0.441, 1.097, 21.408], [9.102, 7.086, 22.008], [9.093, 9.656, 22.689], [2.198, 7.836, 20.008], [1.337, 7.844, 16.077], [4.009, 6.845, 12.792], [2.164, 8.904, 13.079], [3.943, 2.584, 14.531], [3.978, 4.081, 13.608], [3.331, 0.826, 17.373], [4.457, 5.684, 14.033], [10.068, 8.767, 13.748], [9.573, 8.654, 16.671], [7.204, 7.751, 16.832], [1.84, 6.286, 15.477], [5.606, 8.399, 17.188], [5.264, 2.337, 15.618], [7.613, 1.846, 17.696], [2.25, 6.479, 18.486], [0.322, 2.48, 14.057], [5.345, 7.022, 18.346], [9.09, 2.804, 17.212], [0.914, 5.15, 16.425], [1.317, 10.416, 15.024], [2.332, 7.251, 12.582], [6.186, 5.775, 14.012]]}, "structure_after_r2SCAN": {"cell_angstrom": [10.5, 10.5, 30.0], "elements": "Si O Si O O O O Si Si Si O Si Si O O O O O Si O O O Si Si O O Si O O Si Si O Si O O O O O Si O O Si O O O O O Si Si O O O O Si Si O O O O O O Si Si O O O O Si O Si O O O Hf Hf O Hf Hf O Hf Hf O O O O O O O O O Hf Hf Hf O O O O O O O Hf Hf Hf Hf O O O O Hf O O O Hf O O Hf O O O O O Hf O O O O O Hf O O O O Hf O Hf Hf Hf Hf O O O O O Hf O O O Ge O O Ge O Ca O Ge Ge O O O Ca O Ge O O Ge O", "tags": "1111100100001101100111010101011000010011100001010010110000011100101110112221112112112111112221111212111212121111121222121121221211121111121112211111111111111111111111", "positions_angstrom": [[6.364, 6.807, 10.06], [6.009, 9.775, 18.289], [1.455, 4.091, 10.91], [4.147, 1.534, 13.104], [7.301, 0.296, 10.304], [4.228, 0.771, 6.412], [3.615, 0.023, 8.767], [0.358, 6.688, 10.499], [8.544, 1.323, 6.528], [1.654, 8.799, 7.032], [7.317, 7.693, 6.509], [6.32, 3.353, 6.564], [7.488, 5.69, 12.846], [7.366, 3.21, 10.345], [10.498, 6.438, 8.953], [8.637, 6.745, 13.318], [0.328, 5.231, 11.231], [3.289, 8.769, 6.863], [4.272, 9.977, 7.382], [6.581, 8.368, 10.308], [0.45, 0.489, 12.629], [6.927, 6.045, 11.371], [1.027, 1.058, 6.244], [5.932, 2.954, 9.628], [3.034, 5.487, 8.429], [5.079, 1.908, 10.548], [7.544, 6.204, 7.152], [9.861, 7.732, 11.239], [8.376, 9.32, 8.392], [5.355, 1.304, 12.04], [7.921, 2.856, 11.838], [3.107, 3.1, 7.538], [0.102, 6.146, 7.374], [7.594, 2.522, 5.98], [7.888, 10.376, 6.112], [9.363, 2.166, 11.739], [9.104, 5.886, 6.845], [1.35, 9.315, 8.574], [1.029, 9.782, 13.501], [9.862, 0.267, 10.209], [1.873, 7.256, 10.779], [2.081, 4.222, 8.073], [1.308, 1.248, 7.849], [0.946, 4.78, 7.066], [2.177, 1.953, 5.465], [1.179, 2.792, 11.804], [8.712, 1.345, 8.172], [6.837, 9.587, 11.288], [7.343, 9.203, 7.112], [6.665, 4.953, 6.572], [6.754, 1.968, 12.569], [1.139, 9.95, 5.985], [5.534, 10.184, 12.014], [3.91, 5.362, 9.794], [8.544, 0.18, 9.296], [5.803, 9.532, 7.504], [6.145, 2.661, 8.043], [0.892, 7.412, 6.724], [7.179, 6.339, 8.731], [8.072, 4.201, 12.752], [1.307, 3.651, 9.366], [0.258, 1.292, 11.193], [2.012, 0.276, 8.96], [4.918, 3.121, 5.727], [2.934, 4.816, 11.004], [10.025, 1.533, 5.883], [1.692, 0.873, 10.404], [9.163, 8.113, 12.65], [5.101, 4.316, 9.643], [3.613, 2.255, 6.238], [4.738, 6.727, 9.974], [7.97, 9.169, 12.384], [2.397, 9.781, 22.455], [9.403, 8.109, 23.585], [0.664, 5.673, 21.977], [0.611, 6.427, 20.06], [9.413, 2.772, 21.401], [2.7, 9.672, 16.357], [9.413, 4.683, 22.482], [3.989, 5.093, 18.711], [5.925, 8.077, 19.96], [7.654, 6.864, 23.713], [7.244, 4.609, 16.454], [7.433, 1.209, 21.164], [5.902, 1.717, 23.159], [3.132, 9.221, 18.334], [9.214, 9.848, 18.508], [4.152, 3.619, 17.346], [1.648, 6.269, 13.598], [5.825, 1.777, 19.176], [4.144, 0.382, 22.992], [7.646, 0.381, 23.004], [5.901, 8.118, 23.578], [4.291, 9.18, 20.396], [4.117, 3.894, 20.615], [0.408, 2.222, 17.606], [9.5, 2.912, 15.34], [4.156, 9.304, 24.295], [9.61, 7.049, 18.035], [9.404, 1.713, 23.175], [0.447, 0.515, 19.054], [2.446, 2.536, 17.292], [4.181, 0.375, 19.138], [4.164, 5.676, 21.975], [2.418, 1.521, 19.304], [2.403, 1.717, 23.157], [7.706, 6.519, 19.927], [2.392, 7.21, 21.778], [7.58, 5.956, 17.816], [4.168, 1.336, 21.159], [9.33, 1.682, 19.639], [7.623, 9.13, 20.246], [2.359, 2.693, 21.282], [5.914, 4.69, 22.472], [9.343, 4.436, 18.025], [0.643, 0.379, 23.002], [5.894, 7.21, 21.773], [4.154, 6.862, 23.716], [4.622, 8.94, 15.916], [0.649, 9.299, 24.304], [1.005, 10.194, 17.338], [7.668, 0.571, 19.193], [7.643, 9.302, 24.304], [6.05, 4.675, 18.661], [2.413, 4.687, 22.474], [0.654, 6.858, 23.722], [7.666, 3.74, 20.965], [7.669, 5.674, 21.975], [0.628, 3.746, 20.949], [2.598, 2.696, 15.245], [2.113, 4.107, 18.703], [5.903, 9.782, 22.443], [6.168, 3.135, 17.185], [0.748, 9.073, 19.956], [0.654, 5.473, 18.214], [9.409, 8.06, 19.812], [5.901, 2.756, 21.294], [2.4, 8.113, 23.584], [3.799, 6.087, 15.444], [4.206, 6.542, 20.159], [0.743, 1.22, 21.182], [9.407, 7.206, 21.777], [9.397, 9.777, 22.458], [2.503, 7.946, 19.771], [1.623, 7.967, 15.898], [4.173, 6.969, 12.693], [2.247, 8.963, 12.864], [4.169, 2.705, 14.398], [4.206, 4.172, 13.437], [3.65, 0.91, 17.164], [4.629, 5.783, 13.902], [10.206, 8.784, 13.752], [9.877, 8.779, 16.431], [7.514, 7.865, 16.615], [2.045, 6.38, 15.32], [5.913, 8.509, 16.939], [5.532, 2.477, 15.431], [7.895, 1.946, 17.502], [2.515, 6.575, 18.275], [0.618, 2.403, 14.019], [5.633, 7.138, 18.104], [9.357, 2.925, 17.011], [1.101, 5.263, 16.258], [1.534, 10.51, 14.837], [2.489, 7.304, 12.411], [6.347, 5.904, 13.99]]}, "run_times": ["melt and quench of 2 cells with the learned potential PET-MAD, 64 runs (166 atoms): 2,285 to 4,811 s each on 4 vCPUs (AMD EPYC, Intel Xeon).", "r²SCAN relaxation, 128 runs (166 atoms): 95 to 694 s each on 16 vCPUs (AMD EPYC, Intel Xeon).", "HSE06 single point, 4 runs (166 atoms): 393 to 558 s each on 16 vCPUs (AMD EPYC)."]}